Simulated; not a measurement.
{"formula": "BiMg2VO6", "space_group": "Pnma", "property": "the electronic and static permittivities, Born charges and optical vibrations at Γ", "method": {"name": "the dielectric response, starting from the crystal as relaxed in BLYP", "program": "our DFT code", "run_in": "BLYP", "as_run": ["Our DFT code calculated the response to a field and the vibrations at Γ by perturbation theory in BLYP, for the relaxed crystal. The k-mesh may be coarse for the vibrations. It wasn't refined further, since a small error in their forces would change the static permittivity by under 4%."], "by_quantity": ["birefringence: BLYP, of the electrons alone, at long wavelengths; in size", "refractive index: BLYP, of the electrons alone, at long wavelengths"], "in_general": "Perturbation theory gives the electronic permittivity and, except in most magnets, the Born charges. Where it can't take the ground state's functional, another stands in. Harmonic vibrations give the ions' part. Against measurements, r²SCAN's electronic permittivity was typically 5% off (HSE06's 2%), at worst 31% high or 66% low, and the top frequency 3%. Across 120 crystals, r²SCAN's static permittivity was typically 4% off below 20, and 21% above. Our DFT code gives the electrons' response and force constants. A repeat uses VASP. Our own scripts take slopes where runs give only forces or Berry phases, impose symmetry and sum rules, find the modes, and apply Gonze and Lee's formulas."}, "notes": ["Our DFT code calculated the response to a field and the vibrations at Γ by perturbation theory in BLYP, for the relaxed crystal. The k-mesh may be coarse for the vibrations. It wasn't refined further, since a small error in their forces would change the static permittivity by under 4%."], "values": {"electronic_permittivity": 3.86, "static_permittivity": 12.5, "refractive_index": 1.966, "birefringence": 0.183, "lowest_optical_vibration_at_Γ_in_cm⁻¹": 34, "highest_vibration_at_Γ_without_the_longitudinal_shift_in_cm⁻¹": 929, "highest_vibration_at_Γ_with_the_longitudinal_shift_in_cm⁻¹": 929}, "structure": {"cell": {"a": 12.65, "b": 5.554, "c": 8.045}, "sites": [["Bi", "4c", 0.0896, 0.25, 0.01], ["Mg", "4c", 0.4051, 0.25, 0.1877], ["Mg", "4c", 0.4125, 0.25, 0.8024], ["V", "4c", 0.1994, 0.25, 0.4852], ["O", "4c", 0.2643, 0.25, 0.2999], ["O", "4c", 0.2895, 0.25, 0.6431], ["O", "8d", 0.0056, 0.5015, 0.8273], ["O", "8d", 0.1198, 0.5091, 0.4942]], "relaxed_in": "BLYP", "starting_structure": "a calculated one from the Materials Project"}, "notes_on_the_results": {"notes": ["Electronic permittivity ε∞, with the ions held: 3.65 along a, 4.34 along b and 3.61 along c, with a mean of 3.86. Well below the gap and above the vibrations, the mean gives a refractive index of 1.966, and the birefringence is 0.183.", "Born charges in e, as means over directions, with their range over an element's sites: Bi +3.28, Mg +2.40, V +3.25, O −2.02 to −1.64.", "Static permittivity, with the ions free and the cell held: 7.92 along a, 19.0 along b and 10.4 along c, with a mean of 12.5. Of the 8.59 that the ions add to the mean, 2.27 comes from the vibration at 62 cm⁻¹ (kinetic energy 40% Bi, 36% O and 19% V), 0.91 from that at 285 cm⁻¹ (84% O and 13% Mg) and 0.70 from that at 82 cm⁻¹ (50% O, 33% Bi and 17% V). The polar vibrations' mean frequency, weighted by what each adds and taken over inverse squares, is 99 cm⁻¹.", "Optical vibrations at Γ, without the longitudinal shift, run from 34 to 929 cm⁻¹, and number 117. The lowest one's kinetic energy is 86% Bi, and the highest one's 79% O and 19% V. With the field that a long polar wave brings, the polar vibrations reach 923 cm⁻¹ at most, so the highest frequency is still the 929 of one that isn't polar."]}, "run_times": {"this_calculation": ["Our DFT code, BLYP DFPT Γ-point phonons, permittivity and Born charges with their ground state (40 atoms, 16 k-points, further k-points of its own for the field's response): 3.0 min on 16 vCPUs (Intel Xeon)."]}}